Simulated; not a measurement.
{"what": "Decomposition of BH2F in the gas", "formula": "BH2F", "about": "The first step by which one uncharged molecule falls into two, in the gas, which competes with atomic layer deposition. Routes of several steps, chains of radicals, reactions between molecules and those on surfaces weren't searched, and any of them can be far faster. The molecule is a precursor, a co-reactant or a possible by-product of a cycle that deposits a conductor, and may never have been made. Formulas show which atoms are joined, and no multiple bonds.", "method": {"program": "The DFT code, in Gaussian basis sets, with all electrons and scalar relativity (X2C), but for the values that are marked as in plane waves.", "search": "The learned potential OrbMol-v2 searched each species' shapes, conformers and spins. It also ranked the breaking of every bond outside a ring, and the usual eliminations, in which an atom or group moves through a ring of up to six to another that then leaves. It sought the saddles of up to six with low products. DFT followed the loss of each ligand from a metal, and what the potential found likeliest of the rest. Retro-ene steps, those that break two bonds of a ring, and most within one alkyl group weren't searched.", "structures": "The lowest few forms of each low spin, and the saddles, were relaxed in PBE0-D3(BJ), which also gave the harmonic vibrations. That used x2c-TZVPPall on C and H, and the energies' basis on other atoms.", "energies": "Single points on those structures, each with a search for lower electronic states, in x2c-TZVPPall (quadruple zeta from K on) with added diffuse functions, and with no counterpoise correction. Open shells are unrestricted, and so is a singlet where that lowers it. Each species has the spin that is lowest in ωB97M-V, which is the main method, and a saddle has the molecule's. ωB97M(2) is a double hybrid, which can fail badly for a partly filled d shell.", "CCSD(T)": "On restricted Hartree–Fock orbitals, in x2c-TZVPPall, plus MP2's change on going to x2c-QZVPPall with added diffuse functions. Hf to Hg instead have cc-pwCVTZ-PP and cc-pwCVQZ-PP, with core potentials. The valence is correlated, with any shells just under it. It isn't extrapolated to a complete basis.", "plane_waves": "Four functionals that are used on metals' surfaces are shown for comparison, and enter no rate. They are PAW single points on the same structures and spins, with 10 Å or more between periodic images, and cutoffs centred on 510 or 570 eV. RPBE has no dispersion, and optB88-vdW is close kin to rev-vdW-DF2, so their agreement shows little.", "thermal_terms": "An ideal gas of rigid rotors with unscaled harmonic vibrations, in one conformer. The entropy of modes under about 100 cm⁻¹ is damped by Grimme's formula. All the methods share these terms, and the spin–orbit shift.", "charges_and_bond_orders": "Intrinsic charges come from the DFT code's own form of intrinsic atomic orbitals, and bond orders are Wiberg–Mayer indices in similar orbitals.", "rates": "A channel with a saddle has transition-state theory's rate, with no tunnelling. One without is a rough ceiling, as no path was calculated: the equilibrium constant, times the rate at which its products would rejoin at every collision of hard spheres 5 Å across. That ceiling and kT/h cap every channel. A barrier to rejoining, a change of spin or the need to line up can make the real rate lower by powers of ten. Each is then slowed to 100 Pa of N2 by Lindemann and Hinshelwood's formula, with strong collisions and harmonic states. They're forward rates alone, and an error of 10 kJ/mol changes one 8-fold at 300 °C. The shared entropies' error can be tenfold too, and isn't in the spread."}, "check_against_measurements": "A check on 9 measured activation energies (of β-hydride elimination from alkyls of B, Al and Ga, and of the decay of SiH4, Si2H6 and GeH4) missed its marks, as only 5 gave a saddle in PBE0. With ωB97M-V added for such saddles, 9 of the same cases give one, and ωB97M-V is off by a mean of 10 kJ/mol (6.3%), and most on Si2H6, whose saddle lies under its products. Its changes between like molecules are 83% off, and too few are clear for a verdict. On 36 measured main-group bond enthalpies (nearly all to H, halogens or alkyls, and none of them to Ga or In), ωB97M-V is off by a mean of 10 kJ/mol (3.1%), and passes the marks that were set beforehand. Those had too few cases like this molecule's fastest channel to check it. Against 5 measured rates of silanes' and aluminium alkyls' eliminations at high pressure, the rates were off by a mean factor of 18.1 in ωB97M-V, 19.8 in PBE0-D3(BJ) and 86.0 in r²SCAN-D4. As free-energy barriers, in ωB97M-V, 8 differences between them of over 0.2 eV (0.68 on average) were 29% off, and 100% had the right sign. So ωB97M-V missed our pass mark (tenfold, with differences under 50% off and 85% right in sign). No transition metal's rate was checked, nor the slowing at low pressure.", "searched": {"starts_of_the_molecule": 16, "channels_ranked_by_the_learned_potential": 4, "saddles_sought": 1, "saddles_that_it_found": 1}, "channels": [{"reaction": "BH2F → BF + H2", "how": "H and H join and leave the same B", "products_less_the_molecule": {"enthalpy_at_298_K_kJ_per_mol": {"ωB97M-V": 203.4, "PBE0-D3(BJ)": 226.7, "r²SCAN-D4": 223.4, "ωB97M(2)": 208.1, "CCSD(T)": 197.3}, "agreement": "They agree on its sign, and span 29 kJ/mol, or 14% of ωB97M-V's.", "the_same_in_plane_waves": {"rev-vdW-DF2": 206.0, "r²SCAN+rVV10": 222.6, "optB88-vdW": 207.0, "RPBE": 199.5}, "PBE0-D3(BJ)_entropy_at_298_K_and_1_bar_J_per_mol_K": 108}, "saddle": {"notes": "It's the lowest of 16 tries with the learned potential, refined in PBE0-D3(BJ). It was followed downhill to both sides in PBE0-D3(BJ).", "over_the_molecule": {"enthalpy_at_298_K_kJ_per_mol": {"ωB97M-V": 396.0, "PBE0-D3(BJ)": 386.9, "r²SCAN-D4": 379.6, "ωB97M(2)": 408.6, "CCSD(T)": 393.8}, "agreement": "They agree on its sign, and span 29 kJ/mol, or 7% of ωB97M-V's.", "the_same_in_plane_waves": {"rev-vdW-DF2": 363.4, "r²SCAN+rVV10": 379.0, "optB88-vdW": 369.3, "RPBE": 362.2}, "PBE0-D3(BJ)_entropy_at_298_K_and_1_bar_J_per_mol_K": 7}, "in_PBE0-D3(BJ)": {"imaginary_wavenumber_cm⁻¹": 1591, "breaking": [{"bond": "B–H", "length_Å": 1.222, "PBE0_order": 0.77}, {"bond": "B–H", "length_Å": 1.628, "PBE0_order": 0.77}], "forming": [{"bond": "H–H", "length_Å": 1.127, "PBE0_order": 0.18}], "atoms_Å": "B 0.000 0.000 0.000; H -0.172 -0.506 1.099; H -0.592 -1.406 0.566; F -0.132 -0.166 -1.274"}}, "forward_rate_at_300_°C": {"log10_per_s_in_100_Pa_of_N2": {"ωB97M-V": -24.9, "PBE0-D3(BJ)": -24.1, "r²SCAN-D4": -23.5, "ωB97M(2)": -26.0, "CCSD(T)": -24.7}, "in_ωB97M-V": {"at_high_pressure": {"log10_per_s": -22.6, "Arrhenius_energy_kJ_per_mol": 401, "log10_of_the_prefactor_per_s": 13.9}, "log10_of_the_share_of_10_Pa_of_this_reactant_that_this_step_alone_would_split_at_equilibrium": -4.4}}}, {"reaction": "BH2F → BHF + H", "how": "a covalent bond breaks", "products_less_the_molecule": {"enthalpy_at_298_K_kJ_per_mol": {"ωB97M-V": 441.2, "PBE0-D3(BJ)": 419.6, "r²SCAN-D4": 416.4, "ωB97M(2)": 438.6, "CCSD(T)": 438.0}, "agreement": "They agree on its sign, and span 25 kJ/mol, or 6% of ωB97M-V's.", "the_same_in_plane_waves": {"rev-vdW-DF2": 428.5, "r²SCAN+rVV10": 415.6, "optB88-vdW": 427.6, "RPBE": 407.8}, "PBE0-D3(BJ)_entropy_at_298_K_and_1_bar_J_per_mol_K": 120}, "ceiling_on_the_forward_rate_at_300_°C": {"log10_per_s_in_100_Pa_of_N2": {"ωB97M-V": -28.3, "PBE0-D3(BJ)": -26.4, "r²SCAN-D4": -26.1, "ωB97M(2)": -28.0, "CCSD(T)": -28.0}, "in_ωB97M-V": {"at_high_pressure": {"log10_per_s": -23.2, "Arrhenius_energy_kJ_per_mol": 443, "log10_of_the_prefactor_per_s": 17.1}, "log10_of_the_share_of_10_Pa_of_this_reactant_that_this_step_alone_would_split_at_equilibrium": -14.9}}}], "these_channels_together": {"conditions": "10 Pa of the vapour in 100 Pa of N2. In ωB97M-V at 300 °C the fastest is BH2F → BF + H2, which has the rate of its saddle. It's for single molecules, with no oligomer counted.", "fastest_of_them_at_300_°C": "the same in every method", "log10_of_the_forward_rate_per_s": {"100 °C": {"ωB97M-V": -44.2, "PBE0-D3(BJ)": -43.0, "r²SCAN-D4": -42.0, "ωB97M(2)": -45.9, "CCSD(T)": -43.9}, "200 °C": {"ωB97M-V": -32.5, "PBE0-D3(BJ)": -31.5, "r²SCAN-D4": -30.8, "ωB97M(2)": -33.8, "CCSD(T)": -32.2}, "300 °C": {"ωB97M-V": -24.9, "PBE0-D3(BJ)": -24.1, "r²SCAN-D4": -23.4, "ωB97M(2)": -25.9, "CCSD(T)": -24.7}, "400 °C": {"ωB97M-V": -19.5, "PBE0-D3(BJ)": -18.9, "r²SCAN-D4": -18.3, "ωB97M(2)": -20.4, "CCSD(T)": -19.4}}, "spread_across_methods_in_powers_of_ten": {"100 °C": 3.9, "200 °C": 3.1, "300 °C": 2.5, "400 °C": 2.1}, "°C_at_which_the_forward_rate_reaches_0.01_per_s": {"ωB97M-V": "over 800", "PBE0-D3(BJ)": "over 800", "r²SCAN-D4": "over 800", "ωB97M(2)": "over 800", "CCSD(T)": "over 800"}, "°C_at_which_BH2F → BF + H2_alone_would_split_1%_of_10_Pa_of_its_reactant_at_equilibrium": {"ωB97M-V": 490, "PBE0-D3(BJ)": 575, "r²SCAN-D4": 565, "ωB97M(2)": 505, "CCSD(T)": 470}}, "species": [{"species": "BH2F", "spin_in_ωB97M-V": "singlet", "in_PBE0-D3(BJ)": {"bond_lengths_Å": {"B–H": [1.2], "B–F": [1.32]}, "dipole_moment_D": 0.75, "highest_filled_level_eV": -9.34, "orbital_gap_eV": 8.09, "zero_point_energy_kJ_per_mol": 59.1, "entropy_at_298_K_J_per_mol_K": 223, "atoms_Å": "B 0.000 0.000 0.000; H 0.061 0.703 0.966; H -0.443 -1.112 -0.001; F 0.451 0.482 -1.139"}}, {"species": "BHF", "spin_in_ωB97M-V": "doublet", "in_PBE0-D3(BJ)": {"bond_lengths_Å": {"B–H": [1.21], "B–F": [1.3]}, "atoms_Å": "B 0.000 0.000 0.000; H 0.514 0.423 -1.005; F -0.259 -1.267 0.137"}}, {"species": "H", "spin_in_ωB97M-V": "doublet"}, {"species": "BF", "spin_in_ωB97M-V": "singlet", "in_PBE0-D3(BJ)": {"bond_lengths_Å": {"B–F": [1.26]}, "atoms_Å": "B 0.000 0.000 0.000; F 0.911 0.861 -0.154"}}, {"species": "H2", "spin_in_ωB97M-V": "singlet", "in_PBE0-D3(BJ)": {"bond_lengths_Å": {"H–H": [0.74]}, "atoms_Å": "H 0.000 0.000 0.000; H -0.017 0.678 -0.309"}}], "relaxed_again_in_plane_waves": {"method": "From the same search, relaxed in rev-vdW-DF2 with the spin held, and with vibrations by finite differences. Its entropy is harmonic, at 1 bar, with softer modes raised to 50 cm⁻¹.", "species": [{"species": "BH2F", "in_rev-vdW-DF2": {"spin": "singlet", "entropy_at_298_K_J_per_mol_K": 223, "wavenumbers_cm⁻¹_(imaginary_as_negative)": "991 1047 1143 1309 2507 2610"}}]}, "run_times": ["search over shapes, conformers and spins, with the learned potential OrbMol-v2, 4 runs (2 to 4 atoms): 10 to 15 s each on 4 vCPUs (AMD EPYC).", "rev-vdW-DF2 relaxations and vibrations in plane waves, in the DFT code (4 atoms): 176 s on 8 vCPUs (AMD EPYC).", "single points in four functionals in plane waves, in the DFT code, 7 runs (1 to 4 atoms): 44 to 123 s each on 8 vCPUs (AMD EPYC).", "PBE0-D3(BJ) relaxations and vibrations, in the DFT code, 5 runs (1 to 4 atoms): 3 to 33 s each on 4 vCPUs (AMD EPYC).", "single points in four functionals, with PBE0's charges and bond orders, in the DFT code, 6 runs (1 to 4 atoms): 4 to 22 s each on 4 vCPUs (AMD EPYC).", "survey of the ways to fall apart, with the learned potential OrbMol-v2 (4 atoms): 25 s on 4 vCPUs (Intel Xeon).", "CCSD(T) in a triple-zeta basis, and MP2 in a quadruple-zeta one, in the DFT code, 6 runs (1 to 4 atoms): 2 to 9 s each on 4 vCPUs (AMD EPYC).", "search for a saddle point, with the learned potential OrbMol-v2 (4 atoms): 37 s on 4 vCPUs (AMD EPYC).", "PBE0-D3(BJ) saddle search and vibrations, in the DFT code (4 atoms): 33 s on 4 vCPUs (AMD EPYC)."]}